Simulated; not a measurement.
{"formula": "Ca7SeBr12", "space_group": "R-3", "property": "band gap", "method": {"name": "HSE06, without phonons or spin–orbit coupling, but for the values that name the coupling", "program": "dft", "known_error": "In our tests on crystals other than halides to which it gave 4 to 6 eV, HSE06 missed 14 measured band gaps by 0.4 eV on average, nearly always too narrow, and 28 edges of absorption by as much, either way."}, "notes": ["The change that spin–orbit coupling makes to the gap is from HSE06 made self-consistent with it.", "Coordinates of k are in the reciprocal axes of the conventional cell."], "structure": {"cell": {"a": 14.854, "c": 10.212}, "sites": [["Ca", "3a", 0, 0, 0], ["Ca", "18f", 0.0453, 0.1812, 0.3314], ["Se", "3b", 0, 0, 0.5], ["Br", "18f", 0.0284, 0.5864, 0.1606], ["Br", "18f", 0.0452, 0.1731, 0.8308]], "relaxed_in": "r²SCAN+rVV10", "starting_structure": "a calculated one from the Alexandria database"}, "values": {"band_gap_eV": 5.36, "gap_type": "indirect", "valence_top_at": "Γ", "conduction_bottom_at": "zone-boundary point k = (0.5, 0.5, 0)", "least_direct_gap_eV": 5.45, "least_direct_gap_at": "zone-boundary point k = (0.5, 0.5, 0)", "band_gap_with_spin_orbit_eV": 5.22, "least_direct_gap_with_spin_orbit_eV": 5.35}, "ground_state": {"method": "r²SCAN+rVV10", "program": "dft", "energy_above_hull_meV_per_atom": 20, "band_gap_eV": 4.61, "magnetic_order": "none"}, "run_times": {"this_property": ["HSE06 single point (20 atoms, 2×2×2 k-mesh): 19 s on 16 vCPUs (Intel Xeon).", "r²SCAN+SOC single point with band energies (20 atoms, 3×3×3 k-mesh, with a search for the band edges over many further k-points): 26 s on 16 vCPUs (Intel Xeon).", "HSE06+SOC single point (20 atoms, 2×2×2 k-mesh): 2.0 min on 16 vCPUs (Intel Xeon).", "r²SCAN single point (20 atoms, 3×3×3 k-mesh): 14 s on 4 vCPUs (Intel Xeon).", "r²SCAN single point (20 atoms, 4×4×4 k-mesh): 10 s on 16 vCPUs (Intel Xeon).", "r²SCAN single point with band energies, 2 runs (20 atoms, 3×3×3 k-mesh): 14 s (bands at 32 k-points) and 17 s (bands at 39 k-points) on 16 vCPUs (Intel Xeon).", "Together these used 56 vCPU-minutes."]}}